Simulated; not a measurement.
{"material": "Nb(110) on Sc₂O₃(110) (bixbyite structure)", "family": "metal films on oxides and halides", "design": {"metal": "Nb(110)", "substrate": "Sc2O3(110)"}, "interface": "Nb(110) on Sc₂O₃(110) (bixbyite structure)", "metal_structure": "bcc", "model": "A clean film on a clean face, at 0 K. It is strained to a common cell with at least six of its atoms to a layer, and never to a smaller one or a multiple of that, even where the two lattices match, so it usually meets the face at many different sites. The work of adhesion is the work to part them, or twice the metal's surface energy if that is less. The contact angle follows from it by the Young–Dupré equation.", "method": "r²SCAN+rVV10 with PAW at 450 eV, in the DFT code. The learned potential PET-MAD searched for the face's reconstruction and the film's placing, and DFT relaxed the lowest that it found, with the ceramic's lower half held and the film's outer layers rigid. There is no dipole correction. Each material's crystal and surface energy, and an insulator's band edges, were calculated once beforehand, and aren't among this design's timed runs.", "check_against_measurements": {"summary": "The work of adhesion was compared with published wetting, mostly read at second hand (Harding 1970, Ogino 1973, Li 1992, Gladkikh 2015, and others). Nearly all is of liquid drops, whose works were divided by 0.78, the median ratio of the liquids' measured tensions to the calculated surface energies. On 46 pairs, changes were 0.73 J/m² off, against 0.84 for predicting none, but changes of substrate alone were no better than predicting none, and Fe, Co and Ni on silica came out about 1 J/m² too low. So the least change is supported only for a change of metal. A single contact angle, fitted to all pairs, does better, at 0.60. Pairs that reacted in the laboratory were left out, though some are allowed here, such as Ti on MgO. The angle was not scored, and the height and the barrier are unchecked. Three pairs that were found later, on Y₂O₃ and BaTiO₃, were missed by 0.4 to 0.6 J/m², and leave those figures nearly as they are. Only 16 of the listed crystals were compared, so the rest are unchecked, as are films of Sb, Bi and compounds.", "properties": {"work of adhesion": {"bar": "missed, with an error in a change of 0.73 J/m² where at most 0.45 was allowed, and 73% of signs right where 80% were needed", "least_change_taken_as_resolved": "0.8 J/m²"}}, "failed": {"a work of adhesion's change between two substrates": "an error in a change of 0.68 J/m², against a bar of 0.45 and 0.60 for predicting no change"}}, "work_of_adhesion_J_per_m2": 1.71, "work_to_part_J_per_m2": 1.71, "work_to_part_before_sides_relax_J_per_m2": 2.83, "work_to_part_by_PET_MAD_J_per_m2": 1.45, "given_back_as_sides_relax_J_per_m2": {"film": 0.67, "ceramic": 0.45}, "contact_angle_degrees": 108, "metal_surface_energy_J_per_m2": 2.48, "ceramic_surface_energy_mean_of_both_faces_J_per_m2": 1.65, "first_layer_above_highest_ceramic_atom_angstrom": 1.94, "first_layer_to_nearest_ceramic_atom": {"Nb–Sc": {"least_angstrom": 2.83, "mean_angstrom": 3.08, "film_atoms": 9, "film_atoms_near_the_least": 6, "near_means_within_angstrom": 0.35}, "Nb–O": {"least_angstrom": 2.06, "mean_angstrom": 2.67, "film_atoms": 9, "film_atoms_near_the_least": 5, "near_means_within_angstrom": 0.35}}, "in_the_top_angstrom_of_a_cell_of_the_bare_face": "6 O and 4 Sc", "area_angstrom2": 68.1, "film_principal_strains": [-0.0074, -0.0074], "angle_as_laid_between_film_shortest_in_plane_bond_and_face_shortest_repeat_degrees": 0.0, "k_mesh": [3, 3, 1], "electron_barrier_with_HSE06_edges_eV": 1.53, "ceramic_HSE06_gap_on_its_mesh_eV": 5.7, "barrier_range_over_the_middle_atoms_eV": 0.34, "barrier_definition": "The bulk's HSE06 conduction edge, lined up on the electrostatic potential at the slab's middle atoms, less the slab's r²SCAN+rVV10 Fermi level. The range is the span of those atoms' line-ups. That span is between single sites of a thin, relaxed slab, and isn't the mean's error. In 173 test designs the innermost atoms alone moved the mean by at most about 0.25 eV.", "bulk_HSE06_and_r2SCAN_edges_seconds_on_16_CPUs": 738, "structure_relaxed_by_PET_MAD": {"cell_angstrom": [[-2.833, 8.012, 0.0], [-8.498, 0.0, 0.0], [0.0, 0.0, 32.811]], "elements": ["Sc", "O", "O", "O", "Sc", "Sc", "O", "O", "O", "Sc", "O", "Sc", "O", "O", "Sc", "Sc", "O", "O", "Sc", "O", "Sc", "O", "O", "O", "Sc", "Sc", "O", "O", "O", "Sc", "O", "Sc", "O", "O", "Sc", "Sc", "O", "O", "Sc", "O", "Sc", "O", "O", "O", "Sc", "Sc", "O", "O", "O", "Sc", "O", "Sc", "O", "O", "Sc", "Sc", "O", "O", "Sc", "O", "Sc", "O", "O", "O", "Sc", "Sc", "O", "O", "O", "Sc", "O", "Sc", "O", "O", "Sc", "Sc", "O", "O", "Sc", "O", "Nb", "Nb", "Nb", "Nb", "Nb", "Nb", "Nb", "Nb", "Nb", "Nb", "Nb", "Nb", "Nb", "Nb", "Nb", "Nb", "Nb", "Nb", "Nb", "Nb", "Nb", "Nb", "Nb", "Nb", "Nb", "Nb", "Nb", "Nb", "Nb", "Nb", "Nb", "Nb", "Nb", "Nb", "Nb", "Nb"], "positions_angstrom": [[-7.443, 5.086, 5.617], [-3.142, 1.201, 5.5], [-3.72, 6.732, 5.508], [-8.065, 7.026, 5.58], [-4.467, 2.662, 5.794], [-10.151, 6.725, 5.796], [-7.642, 0.672, 5.874], [-9.337, 4.728, 5.83], [-6.386, 3.327, 5.669], [-1.221, 0.722, 5.96], [-3.653, 3.979, 7.0], [-6.903, 7.855, 7.01], [-6.36, 5.746, 7.156], [-9.188, 2.316, 7.304], [-4.261, 5.977, 7.326], [-7.137, 2.012, 7.245], [-5.024, 1.665, 7.42], [-2.196, 6.198, 7.683], [-1.625, 4.112, 7.621], [-4.843, 7.965, 7.674], [-4.477, 3.147, 8.888], [-7.681, 0.73, 8.933], [-7.677, 7.304, 8.915], [-6.605, 3.238, 8.996], [-6.884, 5.288, 9.134], [-1.202, 1.279, 9.107], [-8.908, 4.862, 9.195], [-4.722, 5.174, 9.267], [-2.437, 3.002, 9.269], [-9.705, 6.878, 9.362], [-2.162, 0.096, 10.507], [-6.889, 1.864, 10.559], [-4.737, 2.042, 10.587], [-2.42, 5.863, 10.77], [-7.082, 8.01, 10.808], [-1.422, 4.009, 10.836], [-8.91, 2.149, 10.91], [-6.601, 5.97, 11.083], [-4.452, 6.153, 11.085], [-9.168, 7.912, 11.157], [-1.616, 1.143, 12.289], [-8.903, 4.996, 12.444], [-6.608, 2.837, 12.438], [-2.428, 3.138, 12.485], [-10.114, 6.731, 12.547], [-4.454, 2.719, 12.554], [-4.738, 4.778, 12.696], [-3.651, 0.722, 12.742], [-3.653, 7.285, 12.761], [-6.876, 4.887, 12.84], [-9.283, 8.0, 14.006], [-9.718, 3.863, 14.024], [-0.67, 1.786, 14.04], [-6.324, 6.317, 14.316], [-7.085, 2.01, 14.27], [-4.239, 5.998, 14.302], [-2.154, 5.68, 14.4], [-5.001, 2.243, 14.58], [-4.445, 0.136, 14.527], [-7.689, 4.005, 14.755], [-10.09, 7.139, 15.779], [-4.831, 4.761, 15.988], [-2.086, 3.264, 15.819], [-3.732, 7.225, 15.969], [-1.272, 1.236, 15.965], [-6.852, 5.278, 16.164], [-3.3, 0.871, 16.172], [-7.604, 1.151, 16.135], [-8.06, 7.01, 16.265], [-4.082, 2.886, 16.301], [-7.799, 4.052, 17.737], [-3.953, 5.898, 17.547], [-10.263, 6.06, 17.59], [-5.277, 2.032, 17.746], [-1.356, 4.018, 17.573], [-7.149, 8.074, 17.74], [-5.972, 6.307, 17.913], [-1.081, 1.936, 17.927], [-7.361, 2.073, 17.872], [-3.402, 3.952, 18.253], [-6.749, 8.438, 20.614], [-5.918, 5.825, 19.953], [-3.63, 7.33, 20.481], [-4.9, 2.882, 19.782], [-2.753, 4.592, 20.226], [-9.511, 6.448, 19.606], [-1.483, 1.936, 19.938], [-7.962, 3.997, 20.122], [-9.893, 9.084, 20.519], [-8.378, 8.786, 22.68], [-7.484, 6.06, 22.49], [-5.21, 7.856, 22.652], [-6.45, 3.459, 22.51], [-4.319, 5.173, 22.568], [-2.078, 6.909, 22.619], [-3.3, 2.593, 22.528], [-1.101, 4.294, 22.531], [-0.177, 1.694, 22.616], [-6.801, 8.32, 24.981], [-5.857, 5.65, 24.981], [-3.654, 7.43, 24.981], [-4.913, 2.979, 24.981], [-2.71, 4.759, 24.981], [-9.005, 6.54, 24.981], [-1.765, 2.089, 24.981], [-8.06, 3.869, 24.981], [-9.949, 9.211, 24.981], [-8.375, 8.766, 27.311], [-7.431, 6.095, 27.311], [-5.228, 7.875, 27.311], [-6.487, 3.424, 27.311], [-4.283, 5.204, 27.311], [-2.08, 6.985, 27.311], [-3.339, 2.534, 27.311], [-1.136, 4.314, 27.311], [-0.192, 1.644, 27.311]]}, "structure_relaxed_by_DFT": {"cell_angstrom": [[-2.833, 8.012, 0.0], [-8.498, 0.0, 0.0], [0.0, 0.0, 32.811]], "elements": ["Sc", "O", "O", "O", "Sc", "Sc", "O", "O", "O", "Sc", "O", "Sc", "O", "O", "Sc", "Sc", "O", "O", "Sc", "O", "Sc", "O", "O", "O", "Sc", "Sc", "O", "O", "O", "Sc", "O", "Sc", "O", "O", "Sc", "Sc", "O", "O", "Sc", "O", "Sc", "O", "O", "O", "Sc", "Sc", "O", "O", "O", "Sc", "O", "Sc", "O", "O", "Sc", "Sc", "O", "O", "Sc", "O", "Sc", "O", "O", "O", "Sc", "Sc", "O", "O", "O", "Sc", "O", "Sc", "O", "O", "Sc", "Sc", "O", "O", "Sc", "O", "Nb", "Nb", "Nb", "Nb", "Nb", "Nb", "Nb", "Nb", "Nb", "Nb", "Nb", "Nb", "Nb", "Nb", "Nb", "Nb", "Nb", "Nb", "Nb", "Nb", "Nb", "Nb", "Nb", "Nb", "Nb", "Nb", "Nb", "Nb", "Nb", "Nb", "Nb", "Nb", "Nb", "Nb", "Nb", "Nb"], "positions_angstrom": [[-7.443, 5.086, 5.617], [-3.142, 1.201, 5.5], [-3.72, 6.732, 5.508], [-8.065, 7.026, 5.58], [-4.467, 2.662, 5.794], [-10.151, 6.725, 5.796], [-7.642, 0.672, 5.874], [-9.337, 4.728, 5.83], [-6.386, 3.327, 5.669], [-1.221, 0.722, 5.96], [-3.653, 3.979, 7.0], [-6.903, 7.855, 7.01], [-6.36, 5.746, 7.156], [-9.188, 2.316, 7.304], [-4.261, 5.977, 7.326], [-7.137, 2.012, 7.245], [-5.024, 1.665, 7.42], [-2.196, 6.198, 7.683], [-1.625, 4.112, 7.621], [-4.843, 7.965, 7.674], [-4.477, 3.147, 8.888], [-7.681, 0.73, 8.933], [-7.677, 7.304, 8.915], [-6.605, 3.238, 8.996], [-6.884, 5.288, 9.134], [-1.202, 1.279, 9.107], [-8.908, 4.862, 9.195], [-4.722, 5.174, 9.267], [-2.437, 3.002, 9.269], [-9.705, 6.878, 9.362], [-2.162, 0.096, 10.507], [-6.889, 1.864, 10.559], [-4.737, 2.042, 10.587], [-2.42, 5.863, 10.77], [-7.082, 8.01, 10.808], [-1.422, 4.009, 10.836], [-8.91, 2.149, 10.91], [-6.601, 5.97, 11.083], [-4.452, 6.153, 11.085], [-9.168, 7.912, 11.157], [-1.625, 1.142, 12.305], [-8.898, 5.001, 12.415], [-6.608, 2.828, 12.411], [-2.431, 3.142, 12.468], [-10.117, 6.725, 12.568], [-4.457, 2.716, 12.572], [-4.732, 4.774, 12.676], [-3.651, 0.716, 12.725], [-3.652, 7.284, 12.744], [-6.871, 4.878, 12.849], [-9.291, 7.999, 13.988], [-9.702, 3.86, 14.025], [-0.669, 1.779, 14.021], [-6.321, 6.322, 14.285], [-7.083, 2.002, 14.271], [-4.241, 6.0, 14.315], [-2.15, 5.676, 14.391], [-5.004, 2.237, 14.559], [-4.449, 0.131, 14.54], [-7.683, 3.996, 14.696], [-10.095, 7.144, 15.802], [-4.826, 4.745, 15.941], [-2.055, 3.28, 15.804], [-3.734, 7.228, 15.949], [-1.259, 1.247, 15.984], [-6.858, 5.279, 16.162], [-3.281, 0.872, 16.126], [-7.598, 1.159, 16.12], [-8.066, 7.012, 16.236], [-4.06, 2.883, 16.304], [-7.8, 4.045, 17.617], [-3.974, 5.879, 17.534], [-10.258, 6.075, 17.61], [-5.266, 2.03, 17.709], [-1.349, 4.034, 17.578], [-7.107, 8.057, 17.74], [-5.979, 6.269, 17.848], [-1.084, 1.957, 17.912], [-7.332, 2.092, 17.864], [-3.406, 3.933, 18.18], [-6.9, 8.374, 20.57], [-5.956, 5.801, 19.928], [-3.724, 7.37, 20.403], [-4.856, 2.933, 19.749], [-2.802, 4.648, 20.198], [-9.494, 6.474, 19.663], [-1.546, 1.96, 19.915], [-7.981, 3.978, 20.154], [-9.964, 9.105, 20.504], [-8.405, 8.806, 22.613], [-7.535, 6.059, 22.437], [-5.243, 7.844, 22.577], [-6.464, 3.468, 22.468], [-4.341, 5.175, 22.508], [-2.116, 6.907, 22.548], [-3.307, 2.592, 22.436], [-1.128, 4.3, 22.481], [-0.209, 1.678, 22.565], [-6.813, 8.321, 24.86], [-5.869, 5.65, 24.86], [-3.666, 7.43, 24.86], [-4.925, 2.979, 24.86], [-2.722, 4.76, 24.86], [-9.017, 6.54, 24.86], [-1.777, 2.089, 24.86], [-8.072, 3.869, 24.86], [-9.961, 9.211, 24.86], [-8.387, 8.766, 27.191], [-7.443, 6.095, 27.191], [-5.24, 7.876, 27.191], [-6.499, 3.424, 27.191], [-4.295, 5.205, 27.191], [-2.092, 6.985, 27.191], [-3.351, 2.534, 27.191], [-1.148, 4.314, 27.191], [-0.204, 1.644, 27.191]]}, "run_times": ["search of a film's placings with PET-MAD (116 atoms): 93 s on 16 vCPUs (AMD EPYC).", "r²SCAN+rVV10 relaxation of a slab, 5 runs (36 to 116 atoms): 29 to 242 s each on 16 vCPUs (AMD EPYC).", "r²SCAN+rVV10 levels of a slab (116 atoms): 56 s on 16 vCPUs (AMD EPYC)."]}